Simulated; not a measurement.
{"formula": "Ta6MnAl", "space_group": "Pm-3", "property": "electric field gradients and quadrupole couplings", "method": {"name": "r²SCAN", "program": "dft", "known_error": "In our tests on 74 crystals, none a known magnet or with a U, 83 quadrupole couplings lay typically 10% from the measured ones, but small ones can be far off, and in four salts with nearly degenerate d orbitals Fe's Mössbauer splittings were mostly 1.6 to 3 times too large."}, "notes": ["The gradients are for atoms at rest. Vzz is the tensor's principal value of largest size. A coupling is the size of eQVzz/h, for the isotope's tabulated quadrupole moment Q (Stone, IAEA, INDC(NDS)-0833, 2021).", "Spin–orbit coupling is left out, which can move the gradients at and beside Ta. In our tests it moved some heavy elements' by next to nothing, and Bi's in Bi₂Se₃ by over half.", "The gradients are those of the magnetic state, whose order, uneven filling of the orbitals or slight distortion can give a site a gradient or an asymmetry that the structure's symmetry forbids. Where it makes a site's atoms differ, the largest is given. An NQR line leaves out the hyperfine field of that order, which would split it.", "The remaining notes are on the crystal's structure and ground state.", "r²SCAN can give a metal moments that are too large, or that the real one lacks, and can choose the wrong order."], "values": {"sites": {"Ta": {"Vzz_1e21_V_per_m2": 21.1, "asymmetry": 0.67, "Vzz_axis": "along ⟨100⟩ (towards a neighbouring Ta)", "isotope": "181Ta", "quadrupole_coupling_size_MHz": 1618, "highest_NQR_line_MHz": 330}, "Mn": {"Vzz_1e21_V_per_m2": 0.0}, "Al": {"Vzz_1e21_V_per_m2": 0.0}}}, "structure": {"cell": {"a": 5.156}, "sites": [["Ta", "6f", 0.2473, 0, 0.5], ["Mn", "1a", 0, 0, 0], ["Al", "1b", 0.5, 0.5, 0.5]], "relaxed_in": "r²SCAN", "starting_structure": "a calculated one from the Alexandria database"}, "ground_state": {"method": "r²SCAN", "program": "dft", "energy_above_hull_meV_per_atom": 47, "magnetic_order": "ferrimagnetic"}, "notes_on_the_results": {"notes": ["By Löwdin's projections, Ta's d orbitals hold 4.17 electrons, and dxy + dx²−y² − (dxz + dyz)/2 − dz² is −0.25, with z along the axis of Vzz. These counts move charge from anions to cations, so they compare only between sites with like neighbours, and to about 0.03 electron. A positive imbalance makes Vzz more positive, but uneven p orbitals, which aren't counted, often outweigh it."]}, "run_times": {"this_property": ["r²SCAN single point with electric field gradients, 2 runs (8 atoms, spin-polarised): 26 s (1,372 k-points) and 32 s (2,662 k-points) on 16 vCPUs (AMD EPYC).", "r²SCAN single point (8 atoms, 686 k-points, spin-polarised): 38 s on 4 vCPUs (AMD EPYC).", "Together these used 18 vCPU-minutes."]}}